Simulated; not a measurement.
{"property": "how strain changes a point defect's energies", "host": "L1₂ Al3Sc", "formula": "Al3Sc", "defect": "Sb on a site of Sc", "symbol": "Sb_Sc", "method": "Plane-wave PAW DFT, in a supercell of 108 sites with 6×6×6 k-points, Methfessel–Paxton smearing of 0.2 eV and the defect's own symmetry, at 0 K and without vibrations, dispersion or spin–orbit coupling. It started on that site and was rattled and relaxed, and no other site was searched. PBEsol relaxed the atoms to 0.005 eV/Å without strain, and to 0.01 at each strain of the series. r²SCAN and RPBE each moved the atoms again, without strain. Each method has its own lattice and elastic constants, and its cutoff's middle is 390 eV in PBEsol, 450 eV in r²SCAN and 390 eV in RPBE. Each relaxed cell was searched for lower electronic states of that symmetry. A strained one starts from the unstrained structure and magnetic order, so another form may come lower under strain. Dipoles come from the stress less the perfect supercell's, averaged over the defect's own symmetry.", "known_error": "On about 4×4×4 k-points the main method (PBEsol, or RPBE in Fe, Co and Ni) missed 63 measured volumes of solutes and vacancies in elemental metals by just over 25% of their mean size on average, with every clear sign right, which narrowly fails a mark that was set beforehand. It was worst in iron and for both vacancies that were checked, whose contractions came out about twice the measured ones. No compound was checked. The series' departures from straight lines depend on the k-mesh, and are unsure.", "definitions": "Strain and stress are positive in tension. The conventional cell's a lies along x and its b in the plane of x and y, and tensors are listed as xx, yy, zz, yz, xz and xy. The elastic dipole is minus the formation energy's slope in the strain, with the atoms' chemical potentials fixed. The relaxation volume is that energy's slope in the pressure, where 1 Å³ is 6.24 meV/GPa. It's the crystal's change of volume at a fixed number of sites. An atom's listed neighbours are only its nearest, and may leave out bonds that are over about a tenth longer. Under biaxial strain the crystal is a film on the named plane with a free face, and under uniaxial stress a bar along the named direction with free sides, both by linear elasticity.", "notes": [], "host_crystal": {"space_group": "Pm-3m", "a_b_c_Å": {"PBEsol": [4.071, 4.071, 4.071], "r²SCAN": [4.086, 4.086, 4.086], "RPBE": [4.138, 4.138, 4.138]}, "volume_per_atom_Å3": {"PBEsol": 16.87, "r²SCAN": 17.06, "RPBE": 17.71}, "bulk_modulus_GPa": {"PBEsol": 92, "r²SCAN": 94, "RPBE": 83}, "elastic_constants_in_PBEsol_GPa": {"C11": 192, "C12": 42, "C44": 78}}, "structure_in_PBEsol": {"point_group_within_0.04_Å": "m-3m", "in_words": "One Sb has 12 Al at 2.91 Å, and lies on a site of Sc, which in the perfect crystal has 12 neighbours at a mean 2.88 Å.", "nearest_atoms_Å": ["Sb 0.00 0.00 0.00", "Al 0.00 2.06 2.06", "Al 2.06 0.00 2.06", "Al 2.06 2.06 0.00", "Al 0.00 -2.06 -2.06", "Al -2.06 -2.06 0.00", "Al 0.00 2.06 -2.06", "Al 2.06 0.00 -2.06", "Al -2.06 0.00 2.06", "Al -2.06 2.06 0.00", "Al -2.06 0.00 -2.06", "Al 0.00 -2.06 2.06", "Al 2.06 -2.06 0.00"]}, "Bader_charges_and_volumes_in_PBEsol": "Sb -0.98 e and 25.7 Å³; the perfect host's Al -0.36 e and 18.4 Å³; the perfect host's Sc +1.09 e and 12.2 Å³", "elastic_dipole_eV": {"PBEsol": [6.4, 6.4, 6.4, 0.0, 0.0, 0.0], "r²SCAN": [6.0, 6.0, 6.0, 0.0, 0.0, 0.0], "RPBE": [6.0, 6.0, 6.0, 0.0, 0.0, 0.0]}, "relaxation_volume_Å3": {"PBEsol": 11.2, "r²SCAN": 10.3, "RPBE": 11.5}, "slopes_of_the_formation_energy": {"meV_per_%_of_biaxial_strain": {"(0 0 1)": {"PBEsol": -100, "r²SCAN": -96, "RPBE": -93}}, "meV_per_%_of_strain_under_uniaxial_stress": {"[1 0 0]": {"PBEsol": -41, "r²SCAN": -40, "RPBE": -38}}}, "agreement_of_the_methods": "Each of the defect's volumes and slopes has 3 methods. Of the 3 that aren't close to zero, they agree on every sign, and their range is a median 7% of the largest size.", "series_in_PBEsol": {"hydrostatic_pressure": {"volume_change_%": [-1.5, 0.0, 1.5], "pressure_GPa": [1.42, 0.0, -1.33], "defect": {"change_in_formation_energy_meV": [97, 0, -95], "mean_distance_from_Sb_to_its_12_nearest_Al_Å": [2.898, 2.913, 2.927]}}, "biaxial_strain_on_(0 0 1)": {"strain_%": [-2.0, -1.0, 0.0, 1.0, 2.0], "stress_GPa": [-4.75, -2.26, 0.0, 2.05, 3.88], "volume_change_per_unit_strain": 1.56, "defect": {"change_in_formation_energy_meV": [176, 94, 0, -105, -220], "mean_distance_from_Sb_to_its_12_nearest_Al_Å": [2.884, 2.898, 2.913, 2.927, 2.942]}}, "uniaxial_stress_along_[1 0 0]": {"strain_%": [-1.0, 0.0, 1.0], "stress_GPa": [-1.79, 0.0, 1.74], "volume_change_per_unit_strain": 0.64, "defect": {"change_in_formation_energy_meV": [37, 0, -45], "mean_distance_from_Sb_to_its_12_nearest_Al_Å": [2.906, 2.913, 2.918]}}}, "run_times": ["PBEsol relaxation, in the DFT code (108 atoms): 30 s on 32 vCPUs (AMD EPYC 9755).", "PBEsol relaxation and search for lower states of the perfect supercell, in the DFT code (108 atoms): 32 s on 32 vCPUs (AMD EPYC).", "PBEsol relaxation and search for lower states, in the DFT code (108 atoms): 265 s on 32 vCPUs (Intel Xeon).", "PBEsol relaxations and searches for lower states under strain of the perfect supercell, in the DFT code, 3 runs (108 atoms): 64 to 221 s each on 32 vCPUs (AMD EPYC).", "PBEsol relaxations and searches for lower states under strain, in the DFT code, 3 runs (108 atoms): 148 to 729 s each on 32 vCPUs (Intel Xeon).", "r²SCAN relaxation and search for lower states of the perfect supercell, in the DFT code (108 atoms): 53 s on 32 vCPUs (AMD EPYC).", "r²SCAN relaxation and search for lower states, in the DFT code (108 atoms): 154 s on 32 vCPUs (Intel Xeon).", "RPBE relaxation and search for lower states of the perfect supercell, in the DFT code (108 atoms): 46 s on 32 vCPUs (AMD EPYC).", "RPBE relaxation and search for lower states, in the DFT code (108 atoms): 123 s on 32 vCPUs (AMD EPYC)."]}